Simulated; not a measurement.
{"formula": "Mg2HfO4", "space_group": "C2/m", "property": "point defect", "of": {"defect": "interstitial Hf"}, "method": {"name": "r²SCAN supercell at one k-point, searched from several starting structures in PBEsol, corrected for its size, and set against HSE06's band edges", "program": "VASP 6.6.1, with our DFT code for the band edges and the permittivity, and pydefect 0.10.1 for the correction"}, "notes": ["Charges from +4 to +2 were calculated, in a supercell of 63 atoms whose images lie 9.8 Å apart. There, at one mean-value k-point, away from Γ, VASP relaxed seven defect structures with PBEsol, and then, with r²SCAN, the best at each charge that the defect held. A relaxation stops, often at its first step in the second functional, once it is predicted to gain under 4 meV more in the first or 8 meV in the second, and that gain is counted. One that runs out of steps may have up to 50 meV left. The size correction (after Kumagai and Oba) uses a static permittivity of 5.6 to 19.1 by axis.", "Where Hf has a partly filled d or f shell, its levels are less sure, since r²SCAN misplaces such a shell.", "The remaining notes are on the crystal's structure and ground state.", "The gap in r²SCAN is typically 20 to 30% too narrow, by our tests."], "caution": "Some of these results are doubtful; see the notes after them.", "structure": {"cell": {"a": 10.979, "b": 3.302, "c": 5.133, "beta": 106.39}, "sites": [["Mg", "4i", 0.3538, 0, 0.4777], ["Hf", "2a", 0, 0, 0], ["O", "4i", 0.1628, 0, 0.3217], ["O", "4i", 0.4478, 0, 0.2057]], "relaxed_in": "r²SCAN", "starting_structure": "a calculated one from the Alexandria database"}, "values": {"host_band_gap_eV": 5.49, "stable_charges": [4, 3, 2, 1], "further_charges_may_be_stable": true, "transition_levels": [{"charges": "+4/+3", "above_valence_band_eV": 3.76, "below_conduction_band_eV": 1.73}, {"charges": "+3/+2", "above_valence_band_eV": 4.61, "below_conduction_band_eV": 0.88}, {"charges": "+2/+1", "above_valence_band_eV": null, "below_conduction_band_eV": null}], "formation_energy_with_fermi_level_at_valence_band_top_eV": {"+4": -13.39, "+3": -9.63, "+2": -5.02, "+1": null}, "formation_energy_with_fermi_level_in_mid_gap_eV": -2.42, "growth_for_these_energies": {"favours_the_defect": "most", "chemical_potentials_from_elements_at_0_K_eV": {"Hf": -0.06}, "in_equilibrium_with": ["the phases into which the crystal would decompose, in its place", "solid HfO₂ from the Materials Project", "solid Hf₆O (structure by analogy)"]}, "opposite_growth": {"chemical_potentials_from_elements_at_0_K_eV": {"Hf": -9.21}, "in_equilibrium_with": ["the phases into which the crystal would decompose, in its place", "O₂ gas at 1000 K and 1 bar", "solid HfO₂ from the Materials Project"], "adds_to_formation_energy_eV": 9.14}, "unpaired_electrons": {"+4": 0, "+3": 1, "+2": 0}, "capture_of_a_carrier": {"charge_before": 3, "captures": "hole", "zero_phonon_line_eV": 3.76, "relaxation_energy_eV": 0.97, "mean_phonon_energy_meV": 63, "huang_rhys_factor": 15.4, "classical_barrier_to_nonradiative_capture_eV": 1.99, "emission_peak_if_radiative_eV": 2.78, "emission_width_at_300_K_eV": 0.64}}, "ground_state": {"method": "r²SCAN", "program": "our DFT code", "energy_above_hull_meV_per_atom": 90, "magnetic_order": "none"}, "notes_on_the_results": {"notes": ["Aligned by the mean electrostatic potential, HSE06's valence-band top lies 0.76 eV below r²SCAN's, and its conduction-band bottom 0.26 eV above r²SCAN's, whose gap is 4.46 eV with the supercell's settings. These values leave out spin–orbit coupling, which hardly changes the ground state's gap. Unless it is said below, a deep level stays put while those edges move, so its depth changes by that edge's shift.", "The level (+2/+1) isn't settled: at a charge of +1, its electron might trap itself in so polar a crystal, and no distortion that would trap it was calculated. It isn't known whether the defect can turn negative.", "At a charge of +4, it has 6 O at 2.04 to 2.17 Å. At a charge of +3, with one unpaired electron and 85% of the atoms' spin on two Hf, it has 6 O at 2.11 to 2.26 Å. At a charge of +2, it has 6 O at 2.19 to 2.34 Å.", "These energies put the crystal 90 meV per atom above its competing phases of other formulas, so it is taken as level with them, which narrows the chemical potentials' range or fixes them. From its element at 0 K, whatever else that would form, it costs 0.06 eV less.", "At a charge of +3 the defect can capture a hole from the valence-band top, which frees 3.76 eV. The atoms then move, by 2.1 amu^½ Å in mass-weighted distance, and give 0.97 eV to phonons, so the emission peaks at 2.78 eV. Of that relaxation, 0.21 eV is the correction for the cell's size, mostly for the ions' polarisation beyond it. The motion and its forces are only those within the cell. By the forces that set off that motion, the phonons' mean energy is 63 meV, and so the Huang–Rhys factor is 15. That makes the band 0.58 eV wide at half its height in the cold, and 0.64 eV at 300 K. The two states' parabolas cross 2.0 eV up, which is the classical barrier to capture without light. Any error in HSE06's gap passes into these energies. Stiff modes rule the phonons' mean energy, so the Huang–Rhys factor is a lower bound. The hole is taken from its band's edge, though by this method it first traps itself in this crystal, by 0.77 eV, which would lower the zero-phonon line by as much. In our tests in GaN, this method's emission peaks were 0.15 to 0.9 eV too low.", "These further numbers aren't settled. With a calculated band mass of 0.55 free-electron masses, a hydrogen-like model would bind the electron at a charge of +1 by roughly 0.22 eV.", "Whether a charge more negative than +1 is stable isn't known, since that turns on an energy that this method can't give.", "These numbers aren't settled, and are only for information. With the Fermi level at the valence-band top, the formation energy came out at 0.24 eV or less at a charge of +1 and 5.67 eV or less at 0. A bound isn't a run's energy, but that of the next charge with a weakly bound carrier added.", "O₂ is taken as no richer than at 1000 K and 1 bar, and all else is at 0 K. With the Fermi level less than 3.35 eV above the valence-band top its energy is below zero, so it would form until it had pushed the Fermi level back. No growth is in equilibrium with so unstable a crystal. Its own atoms' chemical potentials are on average 0.09 eV higher than those that are used, and one element's may be many times that, which would shift the formation energies, but not the levels.", "The size correction reaches 3.8 eV, so the energy at a charge of +4 and +3 is less sure. Each charge's spin was chosen at a k-point that splits degenerate levels, and in PBEsol unless another came close there, so a higher one may be the true one. Only its likeliest places were calculated, so a lower one may have been missed. Only the nearest neighbours are listed, so longer bonds may be left out. HSE06 often makes so wide a gap too narrow, by a few tenths of an eV or, in the widest, by over 2 eV, so levels may lie further from one edge or both than is given, and one just inside the true gap may be missed. The edges' error also passes into the formation energies of charged states, and of those with a shallow or localised carrier."], "on_the_method": {"known_error": "This sort of defect wasn't checked systematically, but donors' levels deeper than 0.1 eV were 0.4 eV from measured ones on average, and anion vacancies' 0.6 eV; formation energies were 0.5 eV off for Schottky and Frenkel pairs, nearly all in halides, and a like calculation of neutral oxygen vacancies was 0.8 eV off."}}, "run_times": {"this_property": ["Our DFT code, r²SCAN single point (7 atoms, 120 k-points): 6 s on 4 vCPUs (AMD EPYC).", "Our DFT code, HSE06 single point with band energies (7 atoms, 72 k-points, bands at 1 k-point): 24 s on 16 vCPUs (AMD EPYC).", "Our DFT code, r²SCAN single point with band energies (7 atoms, 225 k-points, bands at 4 k-points): 8 s on 4 vCPUs (AMD EPYC).", "Our DFT code, r²SCAN DFPT Γ-point phonons, permittivity and Born charges with their ground state (7 atoms, 120 k-points, further k-points of its own for the field's response): 14 s on 16 vCPUs (AMD EPYC).", "pydefect, finite-size charge corrections, 12 runs: 3 to 4 s each on 4 vCPUs (AMD EPYC), summing to 37 s.", "Its runs, timed or not, include those on the perfect crystal, and any on an element, but not those behind its hull of competing phases."]}}